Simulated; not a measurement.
{"formula": "Sr2Pt3Al4Ge", "space_group": "P-4m2", "property": "orbital make-up of the electronic states", "method": {"name": "r²SCAN, with Löwdin's projections of the states", "program": "our DFT code", "known_error": "In our tests on 61 crystals, our DFT code and VASP agreed within 0.05 eV on a centre and 1 point on a share nine times in ten, but another choice of orbitals often changes a share by 10 to 60% of itself, and typically moves a centre by 0.1 eV, or by 0.3 for an early metal's d and 0.7 for a metal's p."}, "notes": ["Our DFT code projects the states on free atoms' orbitals, made orthogonal by Löwdin's method, and our own script averages over energy, so counts and shares are approximate.", "A shell's centre is the mean energy of the middle 80% of its filled states, over all its element's atoms, and its marks are the means around their 10% and 90% points. Its count includes its share of the bonds, so a formally empty shell has one too.", "Energies are from the Fermi level, and states are counted down to −12 eV, or −17 for Al 3p, Ge 4s and Ge 4p. A shell may have gaps between its marks, so its centre is a mean and needn't be a level. Weight in a distant band can pull a mark far out, and the centre too.", "Densities of states are of both spins, and are converged to about 5%, except beside narrow peaks and in dips. Those at the Fermi level are averaged over about 0.1 eV, so beside a steep edge they take in its tail.", "The rest of the states lies in shells that aren't named, such as most elements' outer s, or in no orbital, as between the atoms. Most metals' empty p shells aren't projected on, so their neighbours' counts and shares take in part of that weight.", "The empty d shell of Sr is projected on for the shares, and not for the counts.", "The d shell of Sr is wide enough to take in part of the neighbours' states, so its weight at the Fermi level can be too high.", "These states are calculated without spin–orbit coupling, which would split Pt 5d."], "values": {"filled_shells": {"Pt 5d": {"electrons_per_atom": 9.2, "centre_eV": -3.69, "lower_mark_eV": -5.0, "upper_mark_eV": -2.3}, "Al 3p": {"electrons_per_atom": 2.2, "centre_eV": -3.36, "lower_mark_eV": -7.4, "upper_mark_eV": -0.4}, "Ge 4s": {"electrons_per_atom": 1.4, "centre_eV": -8.67, "lower_mark_eV": -10.6, "upper_mark_eV": -2.2}, "Ge 4p": {"electrons_per_atom": 3.1, "centre_eV": -3.53, "lower_mark_eV": -6.8, "upper_mark_eV": -0.9}}, "states_at_the_fermi_level_per_eV_per_atom": 0.49, "mean_states_per_eV_per_atom_in_ranges_from_the_fermi_level": {"−1.5 to 0 eV": 0.39, "−0.3 to 0 eV": 0.46, "0 to 0.3 eV": 0.5, "0 to 1.5 eV": 0.39}, "shares_at_the_fermi_level_percent": {"Al 3p": 43, "Sr 4d": 22, "Pt 5d": 15, "Ge 4p": 4, "Ge 4s": 1, "the rest": 14}, "states_at_the_fermi_level_per_eV_per_atom_of_its_element": {"Sr 4d": 0.54, "Pt 5d": 0.25, "Al 3p": 0.53, "Ge 4s": 0.054, "Ge 4p": 0.22}}, "structure": {"cell": {"a": 4.381, "c": 10.419}, "sites": [["Sr", "2g", 0, 0.5, 0.2464], ["Pt", "1a", 0, 0, 0], ["Pt", "2g", 0, 0.5, 0.6248], ["Al", "1c", 0.5, 0.5, 0.5], ["Al", "1d", 0, 0, 0.5], ["Al", "2g", 0, 0.5, 0.8673], ["Ge", "1b", 0.5, 0.5, 0]], "relaxed_in": "r²SCAN", "starting_structure": "a calculated one from the Alexandria database"}, "ground_state": {"method": "r²SCAN", "program": "our DFT code", "energy_above_hull_meV_per_atom": 87, "magnetic_order": "none"}, "notes_on_the_results": {"notes": ["Within 1.5 eV of the Fermi level the density of states, per eV and atom and averaged over about 0.1 eV, is highest (0.50) at +0.25 eV. Within 1.5 eV of the Fermi level it is lowest (0.27) at +1.40 eV."]}, "run_times": {"this_property": ["Our DFT code, r²SCAN single point with density of states, 2 runs (10 atoms, 256 k-points, 1,575-point k-mesh for the density of states): 24 to 25 s each on 16 vCPUs (AMD EPYC).", "Of these, the runs added for the analysis of the shells (methods run: r²SCAN) used 6.7 vCPU-minutes.", "Of these, the runs added for the analysis of the Fermi level (methods run: r²SCAN) used 6.4 vCPU-minutes.", "A calculation may also rest on runs that weren't added for it."]}}